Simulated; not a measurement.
{"formula": "Na2H2P2O7", "space_group": "Fddd", "property": "relaxed structure and formation energy", "method": {"name": "r²SCAN", "program": "dft", "known_error": "On oxides and halides in our tests, it missed measured formation enthalpies by 0.07 eV per atom and volumes by 1% on average. Its competing phases and elements may have used any of our builds. Put on one zero, their energies agreed within 0.13 meV per atom in nine of ten, but about one magnetic run in fifty ended in another state."}, "notes": ["A learned potential took the relaxation's first steps, and DFT finished it. No distortion of lower symmetry was looked for, except any that an order of spins or orbitals brings, so the crystal may be unstable against one.", "The hull is built from a list of measured and predicted phases of these elements, in the same method. Most of those were relaxed by a learned potential and then loosely by DFT, which in a few left the potential's cell as it was.", "A label such as H1 counts that element's sites, in the structure's order.", "The formation energy is relative to bcc Na, H₂ molecules, black P (measured enthalpies usually start from red P or else from white P, which lies higher) and O₂ molecules.", "Our list of phases has no other structure of this formula, so none was compared.", "The gap in r²SCAN is typically 20 to 30% too narrow, by our tests."], "values": {"formation_energy_eV_per_atom": -2.112, "energy_above_hull_meV_per_atom": 0, "cohesive_energy_eV_per_atom": 4.69, "band_gap_eV": 6.03, "gap_is_direct": false, "least_direct_gap_eV": 6.1, "density_g_per_cm3": 2.58, "volume_Å3_per_atom": 10.99, "magnetic_order": "none", "dimensions_of_bonding": 3, "is_polar": false, "nearest_neighbours_Å": {"H–O": 1.19, "P–O": 1.5, "Na–O": 2.37}, "neighbours": {"Na": "6 O at 2.37 to 2.74 Å [NaO₆ octahedron, uneven bonds, angles 76 to 113°]", "H1 and H2": "2 O at 1.19 to 1.20 Å (174 to 179° apart)", "P": "4 O at 1.50 to 1.60 Å", "O1": "2 P at 1.60 Å (131° apart)", "O2": "1 H at 1.19 Å, 1 P at 1.52 Å and 1 Na at 2.37 Å", "O3": "1 P at 1.50 Å and 3 Na (1 at 2.37, 1 at 2.44 and 1 at 2.47 Å)", "O4": "1 H at 1.20 Å, 1 P at 1.55 Å and 2 Na at 2.40 and 2.74 Å"}, "shortest_distances_of_other_pairs_Å": {"Na–Na": 3.35}, "lowest_mixture_of_other_formulas": [{"formula": "NaH2PO4", "space_group": "P2_1/c", "share_of_atoms": 0.615, "formation_energy_eV_per_atom": -1.922, "structure_is_from": "the Materials Project"}, {"formula": "NaPO3", "space_group": "P-1", "share_of_atoms": 0.385, "formation_energy_eV_per_atom": -2.407, "structure_is_from": "the Materials Project"}], "energy_above_that_mixture_meV_per_atom": -3}, "measured": ["Measured at an unlisted temperature: a = 6.860 Å, b = 12.352 Å and c = 27.521 Å (Zhurnal Neorganicheskoi Khimii 47, 1672, 2002; COD 1532236). The relaxed volume is 2.0% smaller. In the measured cell, the relaxed fractional coordinates put every atom within 0.10 Å of its measured place.", "Measured on Na2H2P2O7 (phase not stated): formation enthalpy -663 kcal/mol.", "Measured on Na2H2P2O7 (monoclinic): formation enthalpy -2764 kJ/mol (298 K).", "Measured: volume 11.21 Å³/atom (diffraction)."], "structure": {"origin_choice": 2, "cell": {"a": 6.839, "b": 12.273, "c": 27.235}, "sites": [["Na", "32h", 0.0253, 0.2668, 0.4235], ["H", "16f", 0.125, 0.4465, 0.125], ["H", "16g", 0.125, 0.125, 0.5084], ["P", "32h", 0.0328, 0.018, 0.302], ["O", "16g", 0.125, 0.125, 0.2776], ["O", "32h", 0.0288, 0.0442, 0.7439], ["O", "32h", 0.0674, 0.2867, 0.3339], ["O", "32h", 0.101, 0.3047, 0.6685]], "relaxed_in": "r²SCAN", "before_relaxation": {"source": "a measured one from the Crystallography Open Database", "space_group": "Fddd", "origin_choice": 2, "cell": {"a": 6.86, "b": 12.352, "c": 27.521}, "sites": [["Na", "32h", 0.0258, 0.2677, 0.4252], ["H", "16f", 0.125, 0.45, 0.125], ["H", "16g", 0.125, 0.125, 0.512], ["P", "32h", 0.0336, 0.0166, 0.3026], ["O", "16g", 0.125, 0.125, 0.2789], ["O", "32h", 0.0246, 0.043, 0.7436], ["O", "32h", 0.0672, 0.285, 0.3333], ["O", "32h", 0.0994, 0.3043, 0.6696]]}}, "notes_on_the_results": {"notes": ["Its formula gives only the ratio of its atoms. Judged by their distances, some form H3P2O7 and HP2O7 groups.", "Through its 6 O, Na shares edges with 4 Na, and corners with 6 P. Through its 4 O, P shares corners with 6 Na and 1 P (P–O–P 131°).", "The relaxed crystal is itself among the listed phases, one from the Materials Project, and the Materials Project or the COD lists a sample in its space group.", "No moments survive from a start with parallel spins.", "The band gap is indirect, from a point near k = (0.52, 0.1, 0) to Γ. The least direct gap lies at Γ. Here k is in the reciprocal axes of the conventional cell."]}, "run_times": {"relaxation_and_ground_state": ["The learned potential PET-MAD, first guess at the structure, which DFT may not use (52 atoms): 26 s on 4 vCPUs (AMD EPYC).", "r²SCAN single point, 2 runs (52 atoms): 15 s (80 k-points) and 16 s (20 k-points, spin-polarised) on 16 vCPUs (AMD EPYC).", "r²SCAN relaxation (52 atoms, 20 k-points, 5 steps): 16 s on 16 vCPUs (AMD EPYC).", "r²SCAN single point with band energies, 2 runs (52 atoms, 20 k-points): 11 s (bands at 14 k-points) and 12 s (bands at 28 k-points) on 16 vCPUs (AMD EPYC).", "Together these used 20 vCPU-minutes."]}}